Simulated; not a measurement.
{"series": "Core levels of the products of the adsorption of CF2 on amorphous Al₂O₃", "what_changes": "how the surface is ended", "about": "These values are gathered from the members' own records, and the series may have further members that aren't given here. A pair of members is compared in the methods that have both. The methods disagree on it if two put it in opposite orders, each by more than any stated margin, and it's otherwise too close to tell if one is within that margin. Signs are counted likewise. A percentage is null where the mean size is within the margin. Agreement between methods doesn't show that they're right.", "quantities": [{"quantity": "F 1s binding energy from the clean face's vacuum level, in eV", "methods_and_checks": ["Plane-wave PAW DFT in VASP 6.6.1, as the difference of total energies with and without a core hole, corrected on a surface for the hole's periodic images. Each functional takes the same structure, which r²SCAN+rVV10 in our DFT code relaxed, mostly from a learned potential's proposal. Each element's binding energies are tied to one measured line, so the functionals' agreement on their size shows little, and it's their changes between members that test them. The runs have a frozen core, and on our test molecules r²SCAN's 2p shifts of Al, Si, P and S were on average 6 to 7% larger than all-electron PySCF's, by up to 0.6 eV, and some metals' were off by as large a share or more. A small shift whose initial- and final-state parts nearly cancel can be off by a larger one. A member with unlike atoms of an element gives the sort that its note names. Unless the quantity names an element, that atom can be of another element from one member to the next, as the one that binds comes first. Outside metals each face has its own zero, its vacuum level, so a change of binding energy between faces includes that of their potentials, and spectra wouldn't show it as it stands. Members can differ in their site and coverage, and their own records have the known errors."], "members": [{"member": "bare amorphous Al₂O₃", "note": "1s of F, bonded to Al of the surface; its sort is unchecked against measurements", "r²SCAN": 690.25, "HSE06": 690.17, "PBEsol": 690.22}, {"member": "amorphous Al₂O₃ with 7.2 F per nm²", "note": "1s of F, bonded to Al of the surface; its sort is unchecked against measurements", "r²SCAN": 691.56, "HSE06": 691.51, "PBEsol": 691.49}, {"member": "amorphous Al₂O₃ with 7.2 OH per nm²", "note": "1s of F in CHF2, bonded to C; its sort is unchecked against measurements", "r²SCAN": 693.46, "HSE06": 693.47, "PBEsol": 693.37}], "agreement": {"margin": 0.1, "all methods": {"on_each_member's_sign": {"agree": 3, "disagree": 0}, "on_each_pair's_order": {"agree": 3, "disagree": 0}}, "HSE06 against r²SCAN": {"on_each_member's_sign": {"agree": 3, "disagree": 0}, "on_each_pair's_order": {"agree": 3, "disagree": 0}, "mean_difference": -0.04, "mean_absolute_difference_as_percent_of_the_mean_size": 0.0, "mean_absolute_difference_in_changes_between_members_as_percent_of_their_mean_size": 2.8}, "PBEsol against r²SCAN": {"on_each_member's_sign": {"agree": 3, "disagree": 0}, "on_each_pair's_order": {"agree": 3, "disagree": 0}, "mean_difference": -0.0633, "mean_absolute_difference_as_percent_of_the_mean_size": 0.0, "mean_absolute_difference_in_changes_between_members_as_percent_of_their_mean_size": 1.9}}}, {"quantity": "shift from free CF2's F bonded to C, in eV", "methods_and_checks": ["Plane-wave PAW DFT in VASP 6.6.1, as the difference of total energies with and without a core hole, corrected on a surface for the hole's periodic images. Each functional takes the same structure, which r²SCAN+rVV10 in our DFT code relaxed, mostly from a learned potential's proposal. Each element's binding energies are tied to one measured line, so the functionals' agreement on their size shows little, and it's their changes between members that test them. The runs have a frozen core, and on our test molecules r²SCAN's 2p shifts of Al, Si, P and S were on average 6 to 7% larger than all-electron PySCF's, by up to 0.6 eV, and some metals' were off by as large a share or more. A small shift whose initial- and final-state parts nearly cancel can be off by a larger one. A member with unlike atoms of an element gives the sort that its note names. Unless the quantity names an element, that atom can be of another element from one member to the next, as the one that binds comes first. Outside metals each face has its own zero, its vacuum level, so a change of binding energy between faces includes that of their potentials, and spectra wouldn't show it as it stands. Members can differ in their site and coverage, and their own records have the known errors."], "members": [{"member": "bare amorphous Al₂O₃", "note": "1s of F, bonded to Al of the surface; counted from free CF2's F bonded to C; its sort is unchecked against measurements", "r²SCAN": -5.24, "HSE06": -5.29, "PBEsol": -5.31}, {"member": "amorphous Al₂O₃ with 7.2 F per nm²", "note": "1s of F, bonded to Al of the surface; counted from free CF2's F bonded to C; its sort is unchecked against measurements", "r²SCAN": -3.93, "HSE06": -3.95, "PBEsol": -4.04}, {"member": "amorphous Al₂O₃ with 7.2 OH per nm²", "note": "1s of F in CHF2, bonded to C; counted from free CF2's F bonded to C; its sort is unchecked against measurements", "r²SCAN": -2.03, "HSE06": -2.0, "PBEsol": -2.16}], "agreement": {"margin": 0.1, "all methods": {"on_each_member's_sign": {"agree": 3, "disagree": 0}, "on_each_pair's_order": {"agree": 3, "disagree": 0}}, "HSE06 against r²SCAN": {"on_each_member's_sign": {"agree": 3, "disagree": 0}, "on_each_pair's_order": {"agree": 3, "disagree": 0}, "mean_difference": -0.0133, "mean_absolute_difference_as_percent_of_the_mean_size": 0.9, "mean_absolute_difference_in_changes_between_members_as_percent_of_their_mean_size": 2.5}, "PBEsol against r²SCAN": {"on_each_member's_sign": {"agree": 3, "disagree": 0}, "on_each_pair's_order": {"agree": 3, "disagree": 0}, "mean_difference": -0.103, "mean_absolute_difference_as_percent_of_the_mean_size": 2.8, "mean_absolute_difference_in_changes_between_members_as_percent_of_their_mean_size": 1.9}}}, {"quantity": "C 1s binding energy from the clean face's vacuum level, in eV", "methods_and_checks": ["Plane-wave PAW DFT in VASP 6.6.1, as the difference of total energies with and without a core hole, corrected on a surface for the hole's periodic images. Each functional takes the same structure, which r²SCAN+rVV10 in our DFT code relaxed, mostly from a learned potential's proposal. Each element's binding energies are tied to one measured line, so the functionals' agreement on their size shows little, and it's their changes between members that test them. The runs have a frozen core, and on our test molecules r²SCAN's 2p shifts of Al, Si, P and S were on average 6 to 7% larger than all-electron PySCF's, by up to 0.6 eV, and some metals' were off by as large a share or more. A small shift whose initial- and final-state parts nearly cancel can be off by a larger one. A member with unlike atoms of an element gives the sort that its note names. Unless the quantity names an element, that atom can be of another element from one member to the next, as the one that binds comes first. Outside metals each face has its own zero, its vacuum level, so a change of binding energy between faces includes that of their potentials, and spectra wouldn't show it as it stands. Members can differ in their site and coverage, and their own records have the known errors."], "members": [{"member": "bare amorphous Al₂O₃", "note": "1s of C in CF, bonded to F, and to O and Al of the surface; its own record has a doubt; its sort is unchecked against measurements. Its energy was slow to settle, probably as electrons drifted into a level that the hole pulls down, so every functional's value may include some or all of that transfer. Its values, but for PBEsol's, are from a second start, which stops sooner, with less transfer of electrons, and where a transfer is real the first may be the better.", "HSE06": 295.54, "PBEsol": 294.97}, {"member": "amorphous Al₂O₃ with 7.2 F per nm²", "note": "1s of C in CF, bonded to F, and to O and Al of the surface; its own record has a doubt; its sort is unchecked against measurements. Its energy was slow to settle, probably as electrons drifted into a level that the hole pulls down, so every functional's value may include some or all of that transfer. Its values, but for PBEsol's, are from a second start, which stops sooner, with less transfer of electrons, and where a transfer is real the first may be the better.", "HSE06": 296.26, "PBEsol": 295.59}, {"member": "amorphous Al₂O₃ with 7.2 OH per nm²", "note": "1s of C in CHF2, bonded to H and 2 F, and to O of the surface; its sort is unchecked against measurements", "r²SCAN": 297.46, "HSE06": 297.65, "PBEsol": 297.19}]}, {"quantity": "shift from free CF2's C bonded to 2 F, in eV", "methods_and_checks": ["Plane-wave PAW DFT in VASP 6.6.1, as the difference of total energies with and without a core hole, corrected on a surface for the hole's periodic images. Each functional takes the same structure, which r²SCAN+rVV10 in our DFT code relaxed, mostly from a learned potential's proposal. Each element's binding energies are tied to one measured line, so the functionals' agreement on their size shows little, and it's their changes between members that test them. The runs have a frozen core, and on our test molecules r²SCAN's 2p shifts of Al, Si, P and S were on average 6 to 7% larger than all-electron PySCF's, by up to 0.6 eV, and some metals' were off by as large a share or more. A small shift whose initial- and final-state parts nearly cancel can be off by a larger one. A member with unlike atoms of an element gives the sort that its note names. Unless the quantity names an element, that atom can be of another element from one member to the next, as the one that binds comes first. Outside metals each face has its own zero, its vacuum level, so a change of binding energy between faces includes that of their potentials, and spectra wouldn't show it as it stands. Members can differ in their site and coverage, and their own records have the known errors."], "members": [{"member": "bare amorphous Al₂O₃", "note": "1s of C in CF, bonded to F, and to O and Al of the surface; counted from free CF2's C bonded to 2 F; its own record has a doubt; its sort is unchecked against measurements. Its energy was slow to settle, probably as electrons drifted into a level that the hole pulls down, so every functional's value may include some or all of that transfer. Its values, but for PBEsol's, are from a second start, which stops sooner, with less transfer of electrons, and where a transfer is real the first may be the better.", "HSE06": -3.02, "PBEsol": -3.14}, {"member": "amorphous Al₂O₃ with 7.2 F per nm²", "note": "1s of C in CF, bonded to F, and to O and Al of the surface; counted from free CF2's C bonded to 2 F; its own record has a doubt; its sort is unchecked against measurements. Its energy was slow to settle, probably as electrons drifted into a level that the hole pulls down, so every functional's value may include some or all of that transfer. Its values, but for PBEsol's, are from a second start, which stops sooner, with less transfer of electrons, and where a transfer is real the first may be the better.", "HSE06": -2.31, "PBEsol": -2.53}, {"member": "amorphous Al₂O₃ with 7.2 OH per nm²", "note": "1s of C in CHF2, bonded to H and 2 F, and to O of the surface; counted from free CF2's C bonded to 2 F; its sort is unchecked against measurements", "r²SCAN": -0.73, "HSE06": -0.91, "PBEsol": -0.93}]}, {"quantity": "shift from the substrate's own line, of a surface atom that the species has changed, in eV", "methods_and_checks": ["Plane-wave PAW DFT in VASP 6.6.1, as the difference of total energies with and without a core hole, corrected on a surface for the hole's periodic images. Each functional takes the same structure, which r²SCAN+rVV10 in our DFT code relaxed, mostly from a learned potential's proposal. Each element's binding energies are tied to one measured line, so the functionals' agreement on their size shows little, and it's their changes between members that test them. The runs have a frozen core, and on our test molecules r²SCAN's 2p shifts of Al, Si, P and S were on average 6 to 7% larger than all-electron PySCF's, by up to 0.6 eV, and some metals' were off by as large a share or more. A small shift whose initial- and final-state parts nearly cancel can be off by a larger one. A member with unlike atoms of an element gives the sort that its note names. Unless the quantity names an element, that atom can be of another element from one member to the next, as the one that binds comes first. Outside metals each face has its own zero, its vacuum level, so a change of binding energy between faces includes that of their potentials, and spectra wouldn't show it as it stands. Members can differ in their site and coverage, and their own records have the known errors."], "members": [{"member": "bare amorphous Al₂O₃", "note": "2p3/2 of surface Al bonded to 2 O, and to F and C of the species; its sort is unchecked against measurements", "r²SCAN": -0.52, "HSE06": -0.48, "PBEsol": -0.48}, {"member": "amorphous Al₂O₃ with 7.2 F per nm²", "note": "2p3/2 of surface Al bonded to 2 F and O, and to F of the species; its sort is unchecked against measurements", "r²SCAN": 0.12, "HSE06": 0.14, "PBEsol": 0.13}, {"member": "amorphous Al₂O₃ with 7.2 OH per nm²", "note": "1s of surface O bonded to H, and to C of the species; its sort is unchecked against measurements", "r²SCAN": 4.52, "HSE06": 4.6, "PBEsol": 4.41}], "agreement": {"margin": 0.1, "all methods": {"on_each_member's_sign": {"agree": 3, "disagree": 0}, "on_each_pair's_order": {"agree": 3, "disagree": 0}}, "HSE06 against r²SCAN": {"on_each_member's_sign": {"agree": 3, "disagree": 0}, "on_each_pair's_order": {"agree": 3, "disagree": 0}, "mean_difference": 0.0467, "mean_absolute_difference_as_percent_of_the_mean_size": 2.7, "mean_absolute_difference_in_changes_between_members_as_percent_of_their_mean_size": 1.2}, "PBEsol against r²SCAN": {"on_each_member's_sign": {"agree": 3, "disagree": 0}, "on_each_pair's_order": {"agree": 3, "disagree": 0}, "mean_difference": -0.02, "mean_absolute_difference_as_percent_of_the_mean_size": 3.1, "mean_absolute_difference_in_changes_between_members_as_percent_of_their_mean_size": 3.0}}}]}